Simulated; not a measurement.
{"formula": "Hg(PF6)Cl", "space_group": "C2", "property": "band gap", "method": {"name": "HSE06, without phonons or spin–orbit coupling, but for the values that name the coupling", "program": "dft", "known_error": "In our tests on 150 semiconductors to which it gave 1 to 4 eV, HSE06 missed the measured gap by 0.3 eV on average, and was up to about 1 eV too narrow in ionic ones."}, "notes": ["The change that spin–orbit coupling makes to the gap is from HSE06 made self-consistent with it.", "Coordinates of k are in the reciprocal axes of the conventional cell."], "values": {"band_gap_eV": 3.65, "gap_type": "indirect", "valence_top_at": "zone-boundary point k = (0.5, 0.5, −0.5)", "conduction_bottom_at": "Γ", "least_direct_gap_eV": 3.83, "least_direct_gap_at": "Γ", "band_gap_with_spin_orbit_eV": 3.64, "least_direct_gap_with_spin_orbit_eV": 3.8}, "structure": {"cell": {"a": 7.534, "b": 7.757, "c": 4.512, "beta": 101.23}, "sites": [["Hg", "2a", 0, 0, 0], ["P", "2a", 0, 0.5623, 0], ["Cl", "2b", 0, 0.1084, 0.5], ["F", "4c", 0.1115, 0.7161, 0.2096], ["F", "4c", 0.1154, 0.4197, 0.2078], ["F", "4c", 0.1501, 0.567, 0.7887]], "relaxed_in": "r²SCAN+rVV10", "starting_structure": "a calculated one from the Alexandria database"}, "ground_state": {"method": "r²SCAN+rVV10", "program": "dft", "energy_above_hull_meV_per_atom": 0, "band_gap_eV": 2.55, "band_gap_with_spin_orbit_eV": 2.54, "magnetic_order": "none"}, "notes_on_the_results": {"notes": ["The remaining notes are on the crystal's structure and ground state.", "The crystal's relaxation began in space group P1 with 9 atoms in the primitive cell, and ended within 0.03 Å of the higher symmetry of space group C2."]}, "run_times": {"this_property": ["HSE06 single point with band energies, 2 runs (9 atoms): 6 s (36 k-points, bands at 2 k-points) and 40 s (80 k-points, bands at 6 k-points) on 16 vCPUs.", "HSE06+SOC single point with band energies (9 atoms, 36 k-points, bands at 2 k-points): 41 s on 16 vCPUs (AMD EPYC).", "Together these used 23 vCPU-minutes."]}}